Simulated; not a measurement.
{"series": "N in place of O, in a stack of orthorhombic Hf₀.₅Zr₀.₅O₂ between W(001) electrodes, by its depth", "what_changes": "its depth", "about": "These values are gathered from the members' own records, and the series may have further members that aren't given here. A pair of members is compared in the methods that have both. The methods disagree on it if two put it in opposite orders, each by more than any stated margin, and it's otherwise too close to tell if one is within that margin. Signs are counted likewise. A percentage is null where the mean size is within the margin. Agreement between methods doesn't show that they're right.", "quantities": [{"quantity": "the formation energy at the electrode's Fermi level, with atoms from their elements, in eV", "methods_and_checks": ["Plane-wave PAW DFT, with waves that fade out about a cutoff of 510 eV and end at 561, a shifted 2×2×1 k-mesh and 0.2 eV of Gaussian smearing, extrapolated to none. The meta-GGA r²SCAN relaxed all the atoms, and so did the screened hybrid HSE06 for a defect that was put over 3.5 Å into the oxide. The other values, with the meta-GGA LAK's and the GGA PBEsol's, are single points on r²SCAN's structures. Each functional's last run had a search for lower electronic states, and a free spin unless a note says otherwise. A hybrid gives the oxide the widest gap of these, and is the least suited to the metal. Against 10 measured barriers for electrons, in stacks with stoichiometric interfaces, HSE06 was 1.34 eV off on average (42% of their size), mostly too low. That failed our check, as it did no better between like cases than predicting no change. Against 8 measured barriers for electrons, in stacks with oxidised interfaces, HSE06 was 0.80 eV off on average (25% of their size), mostly too low. That failed our check, as it did no better between like cases than predicting no change. A defect's shift of the barrier had the measured sign in 9 of 9 cases in HSE06, as a median over sites, though 7 of those medians were under 0.1 eV. No formation energy or size of a shift was checked. The cell is neutral, so any charge on the defect comes from the electrodes, whose Fermi level sets it. Every value is for this cell's 7.5 × 10¹³ defects per cm², with no correction to a lone defect. Inside the oxide that density favours smaller charges, lowers a positive defect's levels and raises a negative one's. No value has vibrations or temperature. At interface 2 the electrode has drawn O outwards, so that the oxide's outer layers there are rebuilt and have O vacancies of their own."], "members": [{"member": "1.9 Å from the electrode's outer plane at interface 1, where O82 had two Hf and one W", "note": "In PBEsol the oxide's inner atoms hold a little charge at the Fermi level, in the tails of the electrode's states or in states of their own.", "HSE06": 2.76, "LAK": 2.85, "r²SCAN": 2.76, "PBEsol": 2.64}, {"member": "9.0 Å from the electrode's outer plane at interface 2, in the orthorhombic Hf₀.₅Zr₀.₅O₂, where O176 had two Zr and one Hf", "note": "Its charge state is −1 in HSE06, LAK and r²SCAN. In HSE06 and r²SCAN the bonding also changed over 5 Å from the defect (O104–Zr128), which is particular to this model, and the bands' shifts include that dipole.", "HSE06": 3.47, "LAK": 3.64, "r²SCAN": 3.48}, {"member": "1.8 Å from the electrode's outer plane at interface 2, where O258 had two Zr and one W", "note": "In PBEsol the oxide's inner atoms hold a little charge at the Fermi level, in the tails of the electrode's states or in states of their own.", "HSE06": 2.83, "LAK": 2.85, "r²SCAN": 2.86, "PBEsol": 2.84}], "agreement": {"margin": 0.05, "all methods": {"on_each_member's_sign": {"agree": 3, "disagree": 0}, "on_each_pair's_order": {"agree": 2, "disagree": 0, "too_close_to_tell": 1}}, "LAK against HSE06": {"on_each_member's_sign": {"agree": 3, "disagree": 0}, "on_each_pair's_order": {"agree": 2, "disagree": 0, "too_close_to_tell": 1}, "mean_difference": 0.0933, "mean_absolute_difference_as_percent_of_the_mean_size": 3.1, "mean_absolute_difference_in_changes_between_members_as_percent_of_their_mean_size": 21.1}, "r²SCAN against HSE06": {"on_each_member's_sign": {"agree": 3, "disagree": 0}, "on_each_pair's_order": {"agree": 3, "disagree": 0}, "mean_difference": 0.0133, "mean_absolute_difference_as_percent_of_the_mean_size": 0.4, "mean_absolute_difference_in_changes_between_members_as_percent_of_their_mean_size": 4.2}, "PBEsol against HSE06": {"on_each_member's_sign": {"agree": 2, "disagree": 0}, "on_each_pair's_order": {"agree": 1, "disagree": 0}, "mean_difference": -0.055, "mean_absolute_difference_as_percent_of_the_mean_size": 2.3, "mean_absolute_difference_in_changes_between_members_as_percent_of_their_mean_size": 185.7}}}, {"quantity": "the shift of the electron barrier at the nearer interface, in eV", "methods_and_checks": ["Plane-wave PAW DFT, with waves that fade out about a cutoff of 510 eV and end at 561, a shifted 2×2×1 k-mesh and 0.2 eV of Gaussian smearing, extrapolated to none. The meta-GGA r²SCAN relaxed all the atoms, and so did the screened hybrid HSE06 for a defect that was put over 3.5 Å into the oxide. The other values, with the meta-GGA LAK's and the GGA PBEsol's, are single points on r²SCAN's structures. Each functional's last run had a search for lower electronic states, and a free spin unless a note says otherwise. A hybrid gives the oxide the widest gap of these, and is the least suited to the metal. Against 10 measured barriers for electrons, in stacks with stoichiometric interfaces, HSE06 was 1.34 eV off on average (42% of their size), mostly too low. That failed our check, as it did no better between like cases than predicting no change. Against 8 measured barriers for electrons, in stacks with oxidised interfaces, HSE06 was 0.80 eV off on average (25% of their size), mostly too low. That failed our check, as it did no better between like cases than predicting no change. A defect's shift of the barrier had the measured sign in 9 of 9 cases in HSE06, as a median over sites, though 7 of those medians were under 0.1 eV. No formation energy or size of a shift was checked. The cell is neutral, so any charge on the defect comes from the electrodes, whose Fermi level sets it. Every value is for this cell's 7.5 × 10¹³ defects per cm², with no correction to a lone defect. Inside the oxide that density favours smaller charges, lowers a positive defect's levels and raises a negative one's. No value has vibrations or temperature. At interface 2 the electrode has drawn O outwards, so that the oxide's outer layers there are rebuilt and have O vacancies of their own."], "members": [{"member": "1.9 Å from the electrode's outer plane at interface 1, where O82 had two Hf and one W", "note": "In PBEsol the oxide's inner atoms hold a little charge at the Fermi level, in the tails of the electrode's states or in states of their own.", "HSE06": 0.07, "LAK": 0.07, "r²SCAN": 0.07, "PBEsol": 0.06}, {"member": "1.8 Å from the electrode's outer plane at interface 2, where O258 had two Zr and one W", "note": "In PBEsol the oxide's inner atoms hold a little charge at the Fermi level, in the tails of the electrode's states or in states of their own.", "HSE06": -0.05, "LAK": -0.05, "r²SCAN": -0.04, "PBEsol": -0.04}], "agreement": {"margin": 0.02, "all methods": {"on_each_member's_sign": {"agree": 2, "disagree": 0}, "on_each_pair's_order": {"agree": 1, "disagree": 0}}, "LAK against HSE06": {"on_each_member's_sign": {"agree": 2, "disagree": 0}, "on_each_pair's_order": {"agree": 1, "disagree": 0}, "mean_difference": 0.0, "mean_absolute_difference_as_percent_of_the_mean_size": 0.0, "mean_absolute_difference_in_changes_between_members_as_percent_of_their_mean_size": 0.0}, "r²SCAN against HSE06": {"on_each_member's_sign": {"agree": 2, "disagree": 0}, "on_each_pair's_order": {"agree": 1, "disagree": 0}, "mean_difference": 0.005, "mean_absolute_difference_as_percent_of_the_mean_size": 8.3, "mean_absolute_difference_in_changes_between_members_as_percent_of_their_mean_size": 8.3}, "PBEsol against HSE06": {"on_each_member's_sign": {"agree": 2, "disagree": 0}, "on_each_pair's_order": {"agree": 1, "disagree": 0}, "mean_difference": 0.0, "mean_absolute_difference_as_percent_of_the_mean_size": 16.7, "mean_absolute_difference_in_changes_between_members_as_percent_of_their_mean_size": 16.7}}}]}